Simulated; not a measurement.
{"formula": "La4FeAg", "space_group": "C2/c", "property": "magnetic ground state among collinear orders", "method": {"name": "r²SCAN", "program": "dft", "known_error": "On metals of V to Ni other than oxides and halides in our tests, it told rightly whether a magnet has a net moment or is an antiferromagnet in 82 of 96, made strong magnets' net moments 14% too large on average, and gave moments to 13 of 22 that have no magnetic order. Its competing phases and elements may have used any of our builds. Put on one zero, their energies agreed within 0.13 meV per atom in nine of ten, but about one magnetic run in fifty ended in another state."}, "notes": ["The moments are spins alone, and a site's is that within a sphere whose radius is about 0.4 of its atom's shortest bond.", "A label such as La1 counts that element's sites, in the structure's order.", "The polarisation is averaged over about 0.1 eV.", "Moments that are too large can reverse the polarisation's sign, as they do in iron.", "r²SCAN puts the magnetic metals Cr, Fe and Co too low in energy beside many of their compounds, so one that has been made can seem unstable, most of all where that element is among its competing phases.", "In our tests r²SCAN made most magnetic metals' net moments too large, a few by over half. A weak moment can be several times too large, and even a large one may not be real."], "caution": "Some of these results are doubtful; see the notes after them.", "values": {"magnetic_order": "ferromagnetic", "kind_of_order_is_decided_in_this_method": true, "net_moment_μB_per_formula_unit": 0.88, "magnetisation_T": 0.057, "site_moments_μB": {"La1": -0.18, "La2": -0.17, "Fe": 2.38}, "spin_polarisation_at_fermi_level_percent": 2, "list_of_orders": [{"order": "parallel spins", "energy_meV_per_magnetic_atom": 0}, {"order": "spins opposed in none of the Fe–Fe pairs at 3.27 Å and 1/4 at 7.89 Å", "energy_meV_per_magnetic_atom": 13.4}, {"order": "spins opposed in none of the Fe–Fe pairs at 3.27 Å and half at 7.89 Å", "energy_meV_per_magnetic_atom": 30}, {"order": "spins opposed in all of the Fe–Fe pairs at 3.27 Å and none at 7.89 Å", "energy_meV_per_magnetic_atom": 58}]}, "structure": {"cell": {"a": 8.787, "b": 13.096, "c": 6.544, "beta": 105.48}, "sites": [["La", "8f", 0.1024, 0.1704, 0.0388], ["La", "8f", 0.2074, 0.4203, 0.4098], ["Fe", "4e", 0, 0.9993, 0.25], ["Ag", "4e", 0, 0.6277, 0.25]], "relaxed_in": "r²SCAN", "starting_structure": "a calculated one from the Alexandria database"}, "ground_state": {"method": "r²SCAN", "program": "dft", "energy_above_hull_meV_per_atom": 84}, "notes_on_the_results": {"notes": ["By their coarse meshes of k-points, the list's energies can be several meV off.", "This is the lowest state found from 16 collinear starts. The list's distances and energies, per Fe, are from rougher runs with fewer k-points, on the structure relaxed from parallel spins. With the two compared states relaxed and with the full k-points, the best other state of short period (spins opposed in none of the pairs at 3.27 Å and half at 7.89 Å) lies 28 meV per Fe higher. An order that turns over less often, as with two layers up and two down, or unevenly, as with one spin in four, lies closer to parallel spins, at +15.3 meV per Fe with the full k-points, but isn't counted as the best other state. The list leaves out further states, from +65 up."]}}